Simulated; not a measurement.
{"formula": "Ni3MnTe8", "space_group": "C2/m", "property": "orbital make-up of the electronic states", "method": {"name": "r²SCAN+rVV10, with Löwdin's projections of the states", "program": "our DFT code", "known_error": "In our tests on 61 crystals, our DFT code and VASP agreed within 0.05 eV on a centre and 1 point on a share nine times in ten, but another choice of orbitals often changes a share by 10 to 60% of itself, and typically moves a centre by 0.1 eV, or by 0.3 for an early metal's d and 0.7 for a metal's p."}, "notes": ["Our DFT code projects the states on free atoms' orbitals, made orthogonal by Löwdin's method, and our own script averages over energy, so counts and shares are approximate.", "A shell's centre is the mean energy of the middle 80% of its filled states, over all its element's atoms, and its marks are the means around their 10% and 90% points. Its count includes its share of the bonds, so a formally empty shell has one too.", "Energies are from the Fermi level, and states are counted down to −12 eV, or −17 for Te 5s and Te 5p. A shell may have gaps between its marks, so its centre is a mean and needn't be a level. Weight in a distant band can pull a mark far out, and the centre too.", "Densities of states are of both spins, and are converged to about 5%, except beside narrow peaks and in dips. Those at the Fermi level are averaged over about 0.1 eV, so beside a steep edge they take in its tail.", "The rest of the states lies in shells that aren't named, such as most elements' outer s, or in no orbital, as between the atoms. Most metals' empty p shells aren't projected on, so their neighbours' counts and shares take in part of that weight.", "These states are calculated without spin–orbit coupling, which would split Te 5p.", "The remaining notes are on the crystal's structure and ground state.", "r²SCAN+rVV10 can give a metal moments that are too large, or that the real one lacks, and can choose the wrong order."], "structure": {"cell": {"a": 10.855, "b": 7.759, "c": 8.626, "beta": 128.92}, "sites": [["Ni", "2a", 0, 0, 0], ["Ni", "4f", 0.25, 0.25, 0.5], ["Mn", "2b", 0, 0.5, 0], ["Te", "4i", 0.048, 0, 0.3354], ["Te", "4i", 0.4499, 0, 0.6555], ["Te", "8j", 0.211, 0.2427, 0.1697]], "relaxed_in": "r²SCAN+rVV10", "starting_structure": "a calculated one from the Alexandria database"}, "values": {"filled_shells": {"Ni 3d": {"electrons_per_atom": 8.8, "centre_eV": -2.56, "lower_mark_eV": -4.0, "upper_mark_eV": -1.5}, "Mn 3d": {"electrons_per_atom": 5.6, "centre_eV": -3.41, "lower_mark_eV": -4.8, "upper_mark_eV": -1.6}, "Te 5s": {"electrons_per_atom": 1.9, "centre_eV": -11.73, "lower_mark_eV": -13.1, "upper_mark_eV": -7.7}, "Te 5p": {"electrons_per_atom": 4.2, "centre_eV": -3.48, "lower_mark_eV": -5.9, "upper_mark_eV": -0.9}}, "states_at_the_fermi_level_per_eV_per_atom": 0.49, "mean_states_per_eV_per_atom_in_ranges_from_the_fermi_level": {"−1.5 to 0 eV": 0.52, "−0.3 to 0 eV": 0.43, "0 to 0.3 eV": 0.56, "0 to 1.5 eV": 0.69}, "shares_at_the_fermi_level_percent": {"Te 5p": 59, "Ni 3d": 26, "Mn 3d": 7, "Te 5s": 3, "the rest": 4}, "states_at_the_fermi_level_per_eV_per_atom_of_its_element": {"Ni 3d": 0.51, "Mn 3d": 0.42, "Te 5s": 0.022, "Te 5p": 0.44}}, "ground_state": {"method": "r²SCAN+rVV10", "program": "our DFT code", "energy_above_hull_meV_per_atom": 30, "magnetic_order": "antiferromagnetic"}, "notes_on_the_results": {"notes": ["Within 1.5 eV of the Fermi level the density of states, per eV and atom and averaged over about 0.1 eV, is highest (0.94) at the lower end of that range. Within 1.5 eV of the Fermi level it is lowest (0.39) at −0.60 eV."]}, "run_times": {"this_property": ["Our DFT code, r²SCAN+rVV10 single point with density of states (24 atoms, 5×5×5 k-mesh, 576-point k-mesh for the density of states, spin-polarised): 4.6 min on 16 vCPUs (AMD EPYC)."]}}